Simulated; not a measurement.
{"formula": "C14H16N2O5S", "space_group": "P-1", "property": "relaxed structure and formation energy", "method": {"name": "r²SCAN+rVV10", "program": "dft", "known_error": "On molecular and organic crystals with hydrogen in our tests, none with a Hubbard U, it put 14 formation energies 0.1 eV per atom below their measured enthalpies, and made volumes 5% too small, on average. Its competing phases and elements may have used any of our builds. Put on one zero, their energies agreed within 0.13 meV per atom in nine of ten, but about one magnetic run in fifty ended in another state."}, "notes": ["The hull is built from a list of measured and predicted phases of these elements, in the same method. Most of those were relaxed by a learned potential and then loosely by DFT, which in a few left the potential's cell as it was.", "The formation energy leaves out zero-point energy, which matters with so much hydrogen.", "The cohesive energy is relative to free atoms, and not to free molecules.", "An organic compound can lie far above the hull and still keep, since its bonds change only over high barriers.", "The groups are judged by their atoms' distances, and leave out bonds to metals.", "A label such as C1 counts that element's sites, in the structure's order.", "The formation energy is relative to graphite, H₂ molecules, O₂ molecules, N₂ molecules and orthorhombic S₈.", "Our list of phases has no other structure of this formula, so none was compared.", "In a crystal of molecules, the gap in r²SCAN+rVV10 was typically 35 to 45% narrower than by G₀W₀ in our tests."], "values": {"formation_energy_eV_per_atom": -0.306, "energy_above_hull_meV_per_atom": 204, "cohesive_energy_eV_per_atom": 4.84, "band_gap_eV": 3.16, "gap_is_direct": false, "least_direct_gap_eV": 3.22, "density_g_per_cm3": 1.51, "volume_Å3_per_atom": 9.39, "magnetic_order": "none", "covalent_groups_of_non_metals_per_formula_unit": {"C7H10N2O2S": 1, "C7H6O3": 1}, "dimensions_of_bonding": 0, "is_polar": false, "nearest_neighbours_Å": {"H–O": 1.01, "C–H": 1.08, "C–O": 1.24, "C–N": 1.33, "C–C": 1.38, "C–S": 1.75}, "neighbours": {"C1 and C8": "3 H at 1.09 Å and 1 O at 1.44 Å", "C2": "3 H at 1.09 Å and 1 S at 1.80 Å", "C3, C4, C5, C12 and C14": "1 H at 1.08 Å and 2 C at 1.38 to 1.40 Å (C–C–C 115 to 121°)", "C6 and C7": "1 N at 1.33 to 1.34 Å, 1 O at 1.33 to 1.34 Å and 1 C at 1.39 Å", "C9": "1 O at 1.34 Å and 2 C at 1.40 Å", "C10": "3 C (2 at 1.40 and 1 at 1.46 Å)", "C11": "2 O at 1.24 and 1.32 Å (123° apart) and 1 C at 1.46 Å", "C13": "2 N at 1.33 and 1.34 Å (127° apart) and 1 S at 1.75 Å", "H1, H2, H3, H4, H5, H6, H7, H8, H9, H10, H11, H12, H15 and H16": "1 C at 1.08 to 1.09 Å", "H13": "1 O at 1.01 Å, facing 1 O at 1.57 Å (O–H···O 175°)", "H14": "1 O at 1.01 Å, facing 1 N at 1.73 Å (O–H···N 163°)", "O1 and O2": "2 C at 1.33 to 1.44 Å (116 to 117° apart)", "O3 and O5": "1 H at 1.01 Å and 1 C at 1.32 to 1.34 Å", "O4": "1 C at 1.24 Å", "N1 and N2": "2 C at 1.33 to 1.34 Å (116° apart)", "S": "2 C at 1.75 and 1.80 Å (101° apart)"}, "lowest_mixture_of_other_formulas": [{"formula": "C", "share_of_atoms": 0.36}, {"formula": "H2O", "space_group": "R-3", "share_of_atoms": 0.289, "formation_energy_eV_per_atom": -1.067, "structure_is_from": "the Materials Project"}, {"formula": "(NH4)2S", "space_group": "Fm-3m", "share_of_atoms": 0.169, "formation_energy_eV_per_atom": -0.377, "structure_is_from": "OQMD"}, {"formula": "(NH4)2CO3·H2O", "space_group": "Pnma", "share_of_atoms": 0.149, "formation_energy_eV_per_atom": -0.855, "structure_is_from": "OQMD"}, {"formula": "(NH4)2S5", "space_group": "P2_1/c", "share_of_atoms": 0.033, "formation_energy_eV_per_atom": -0.3, "structure_is_from": "the Materials Project"}], "energy_above_that_mixture_meV_per_atom": 204}, "structure": {"cell": {"a": 6.72, "b": 10.17, "c": 10.719, "alpha": 77.41, "beta": 86.84, "gamma": 89.22}, "sites": [["C", "2i", 0.0177, 0.3307, 0.3905], ["C", "2i", 0.1656, 0.289, 0.0106], ["C", "2i", 0.1854, 0.5717, 0.2556], ["C", "2i", 0.18, 0.9967, 0.7321], ["C", "2i", 0.2185, 0.1308, 0.6796], ["C", "2i", 0.284, 0.6827, 0.1791], ["C", "2i", 0.2858, 0.4501, 0.2651], ["C", "2i", 0.2883, 0.9118, 0.0745], ["C", "2i", 0.3319, 0.9003, 0.7332], ["C", "2i", 0.4072, 0.1719, 0.6241], ["C", "2i", 0.4434, 0.3147, 0.5688], ["C", "2i", 0.4429, 0.9249, 0.3767], ["C", "2i", 0.4542, 0.4451, 0.86], ["C", "2i", 0.4785, 0.0591, 0.3219], ["H", "2i", 0.0193, 0.3846, 0.468], ["H", "2i", 0.0173, 0.7749, 0.5711], ["H", "2i", 0.0185, 0.2902, 0.0587], ["H", "2i", 0.0386, 0.5811, 0.299], ["H", "2i", 0.0336, 0.9635, 0.7737], ["H", "2i", 0.0905, 0.6257, 0.6788], ["H", "2i", 0.1022, 0.2051, 0.6809], ["H", "2i", 0.1647, 0.2262, 0.9403], ["H", "2i", 0.1853, 0.9961, 0.068], ["H", "2i", 0.277, 0.2528, 0.0803], ["H", "2i", 0.2969, 0.8937, 0.42], ["H", "2i", 0.3147, 0.886, 0.9816], ["H", "2i", 0.37, 0.5581, 0.5312], ["H", "2i", 0.3979, 0.7069, 0.7821], ["H", "2i", 0.3626, 0.1341, 0.3224], ["H", "2i", 0.4289, 0.9356, 0.1105], ["O", "2i", 0.1914, 0.8018, 0.1631], ["O", "2i", 0.213, 0.3316, 0.329], ["O", "2i", 0.2878, 0.773, 0.7901], ["O", "2i", 0.3237, 0.4043, 0.5849], ["O", "2i", 0.3871, 0.659, 0.4993], ["N", "2i", 0.4627, 0.6763, 0.1215], ["N", "2i", 0.467, 0.4402, 0.209], ["S", "2i", 0.2175, 0.4609, 0.9316]], "relaxed_in": "r²SCAN+rVV10", "before_relaxation": {"source": "a measured one from the Crystallography Open Database", "space_group": "P-1", "cell": {"a": 6.992, "b": 10.289, "c": 10.758, "alpha": 77.42, "beta": 83.38, "gamma": 89.21}, "sites": [["C", "2i", 0.0187, 0.3207, 0.3923], ["C", "2i", 0.1662, 0.2889, 0.01], ["C", "2i", 0.1814, 0.5633, 0.2529], ["C", "2i", 0.1845, 0.9945, 0.7319], ["C", "2i", 0.2215, 0.1282, 0.6809], ["C", "2i", 0.2803, 0.675, 0.1777], ["C", "2i", 0.2825, 0.4454, 0.2642], ["C", "2i", 0.2847, 0.9038, 0.0761], ["C", "2i", 0.3334, 0.9017, 0.7315], ["C", "2i", 0.4067, 0.1723, 0.626], ["C", "2i", 0.4441, 0.3149, 0.5713], ["C", "2i", 0.446, 0.9209, 0.3758], ["C", "2i", 0.4579, 0.4469, 0.8597], ["C", "2i", 0.4808, 0.0549, 0.323], ["H", "2i", 0.0103, 0.3747, 0.4573], ["H", "2i", 0.0168, 0.7718, 0.5665], ["H", "2i", 0.0352, 0.2828, 0.0546], ["H", "2i", 0.054, 0.5676, 0.2933], ["H", "2i", 0.0576, 0.9652, 0.7674], ["H", "2i", 0.0694, 0.6444, 0.6712], ["H", "2i", 0.1205, 0.1906, 0.6833], ["H", "2i", 0.1756, 0.2331, 0.9464], ["H", "2i", 0.1986, 0.9804, 0.0656], ["H", "2i", 0.2579, 0.2581, 0.0721], ["H", "2i", 0.3202, 0.8918, 0.4138], ["H", "2i", 0.3216, 0.8815, 0.9926], ["H", "2i", 0.375, 0.5683, 0.518], ["H", "2i", 0.377, 0.725, 0.781], ["H", "2i", 0.379, 0.117, 0.3238], ["H", "2i", 0.4002, 0.9259, 0.1112], ["O", "2i", 0.187, 0.7914, 0.1625], ["O", "2i", 0.2134, 0.3258, 0.3295], ["O", "2i", 0.2884, 0.7735, 0.7869], ["O", "2i", 0.316, 0.3997, 0.5857], ["O", "2i", 0.3883, 0.6533, 0.491], ["N", "2i", 0.46, 0.6727, 0.1212], ["N", "2i", 0.4645, 0.4381, 0.2088], ["S", "2i", 0.2212, 0.4596, 0.9303]]}}, "measured": ["Measured at 100 K: a = 6.992 Å, b = 10.289 Å, c = 10.758 Å, α = 77.42°, β = 83.38° and γ = 89.21° (Thanigaimani et al., Acta Crystallographica E, 2012; COD 2236932). The relaxed volume is 4.8% smaller. In the measured cell, the relaxed fractional coordinates put every atom but H within 0.12 Å of its measured place, and every H within 0.25 Å. A measured place of H is often rough, above all where it was found with X-rays, which hardly see H and put it too near the atom that it is bonded to."], "notes_on_the_results": {"notes": ["DFT reaches this structure both by itself and after a learned potential has taken the relaxation's first steps. No distortion of lower symmetry was looked for, except any that an order of spins or orbitals brings, so the crystal may be unstable against one.", "The strongest bonds, judged by their lengths, form separate C₇H₁₀O₂N₂S and C₇H₆O₃ groups, and the shortest contact between those is H–O at 1.57 Å. That joins two of one kind of part, and not parts of different kinds. Between atoms other than H it is O–O at 2.59 Å.", "No moments survive from a start with parallel spins.", "The band gap is indirect, from the zone-boundary point k = (0, 0.5, 0) to the zone-boundary point k = (0.5, 0, 0). The least direct gap lies at Γ. Here k is in the reciprocal axes of the conventional cell."]}, "run_times": {"relaxation_and_ground_state": ["The learned potential PET-MAD, first guess at the structure, which DFT may not use (76 atoms): 2.1 min on 4 vCPUs (AMD EPYC).", "r²SCAN+rVV10 single point, 2 runs (76 atoms, spin-polarised): 25 s (18 k-points) and 29 s (12 k-points) on 16 vCPUs (Intel Xeon).", "r²SCAN+rVV10 relaxation, 5 runs (76 atoms): from 20 s (18 k-points, 2 steps) to 60 s (12 k-points, 17 steps) on 16 vCPUs, summing to 3.7 min.", "r²SCAN+rVV10 single point with band energies, 2 runs (76 atoms, 18 k-points): 65 s (bands at 51 k-points) and 66 s (bands at 70 k-points) on 16 vCPUs (Intel Xeon).", "Together these used 2.0 vCPU-hours."]}}